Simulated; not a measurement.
{"formula": "NiPt2F8", "space_group": "C2/m", "property": "magnetic ground state among collinear orders", "method": {"name": "r²SCAN+U (U = 2.4 eV on Ni)", "program": "dft", "known_error": "On oxides and halides with a U in our tests, it told rightly whether a magnet has a net moment or is an antiferromagnet in 158 of 184, missed measured ordered moments by 0.3 μB on average, and gave an order to 10 of 11 that really have none. Its competing phases and elements may have used any of our builds. Put on one zero, their energies agreed within 0.13 meV per atom in nine of ten, but about one magnetic run in fifty ended in another state."}, "notes": ["The moments are spins alone, and a site's is that within a sphere whose radius is about 0.4 of its atom's shortest bond.", "The values with spin–orbit coupling rest on a further run, with no atom moved and the spins started along c. All the others leave it out.", "The magnetic orders were compared without spin–orbit coupling, which is strong on Pt, and can change which is lowest."], "caution": "Some of these results are doubtful; see the notes after them.", "values": {"magnetic_order": "antiferromagnetic", "kind_of_order_is_decided_in_this_method": true, "net_moment_μB_per_formula_unit": 0.0, "site_moments_μB": {"Ni": [1.73, -1.73], "Pt": [0.44, -0.44]}, "with_spin_orbit": {"sizes_of_spin_moments_μB": {"Ni": 1.73, "Pt": 0.38}}, "without_it_on_the_same_k_points": {"sizes_of_spin_moments_μB": {"Ni": 1.73, "Pt": 0.44}}, "list_of_orders": [{"order": "the ground state's order (spins opposed in all of the Ni–Ni pairs at 4.65 Å and half at 5.58 Å)", "energy_meV_per_magnetic_atom": -218}, {"order": "spins opposed in all of the Ni–Ni pairs at 4.65 Å and all at 5.58 Å", "energy_meV_per_magnetic_atom": -209}, {"order": "spins opposed in all of the Ni–Ni pairs at 4.65 Å and none at 5.58 Å", "energy_meV_per_magnetic_atom": -195}, {"order": "spins opposed in none of the Ni–Ni pairs at 4.65 Å and all at 5.58 Å (0.1 μB on Pt)", "energy_meV_per_magnetic_atom": -1.5}, {"order": "parallel spins (no moment on Pt)", "energy_meV_per_magnetic_atom": 0}]}, "structure": {"cell": {"a": 8.979, "b": 6.615, "c": 4.713, "beta": 95.99}, "sites": [["Ni", "2a", 0, 0, 0], ["Pt", "4i", 0.374, 0, 0.7487], ["F", "4i", 0.1567, 0, 0.7387], ["F", "4i", 0.4033, 0, 0.2537], ["F", "8j", 0.1234, 0.2036, 0.242]], "relaxed_in": "r²SCAN+U (U = 2.4 eV on Ni)", "starting_structure": "a calculated one from the Alexandria database"}, "ground_state": {"method": "r²SCAN+U", "program": "dft", "energy_above_hull_meV_per_atom": 111}, "notes_on_the_results": {"notes": ["By their coarse meshes of k-points, the list's energies can be several meV off.", "Started from a learned potential's guess instead, DFT relaxes the crystal into another form, with space group C2/m and 13.61 Å³ per atom, which is 103 meV per atom lower, and which the energy above the hull doesn't count. That form is antiferromagnetic, with moments of up to 1.73 μB within atomic spheres.", "Spins are opposed in all of the Ni–Ni pairs at 4.71 Å and in half at 5.58 Å. The spins form alternating (1 1 −1) layers, 3.6 Å apart. The pairs that F bridges at over 140° are Ni–F–Pt at 3.68 Å (140°), all opposed; and Pt–F–Pt at 4.71 Å (167°), all opposed.", "This is the lowest state found from 15 collinear starts. The list's distances and energies, per Ni, are from rougher runs with fewer k-points, on the structure to which parallel spins first relaxed. With the two compared states relaxed and with the full k-points, this state lies 248 meV per Ni below parallel spins. The list leaves out further states, from −208 up. In the list, the states at −1.5 and 0 are metals.", "In its magnetic order, a distortion strains the crystal by up to 0.3%, which is averaged out in the structure that is given.", "A run that starts from free atoms' orbitals, with high parallel spins, ends instead in a metal. Before DFT's relaxation, which may have begun from a structure that a learned potential had relaxed, that lies 8 meV per atom above the lowest state that a search of the orbitals finds.", "The crystal has moments on Pt, which has no U, and in our tests on such compounds the gap in r²SCAN+U was typically a third of HSE06's."]}}